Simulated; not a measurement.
{"formula": "RbLiPa2S5", "space_group": "I4/mcm", "property": "magnetic ground state among collinear orders", "method": {"name": "r²SCAN", "program": "dft", "known_error": "On compounds of Ce, Yb and the actinides in our tests, it told rightly whether a magnet has a net moment or is an antiferromagnet in 29 of 41, and gave moments to 30 of 43 that have no magnetic order. Its competing phases and elements may have used any of our builds. Put on one zero, their energies agreed within 0.13 meV per atom in nine of ten, but about one magnetic run in fifty ended in another state."}, "notes": ["The moments are spins alone, and a site's is that within a sphere whose radius is about 0.4 of its atom's shortest bond.", "A label such as S1 counts that element's sites, in the structure's order.", "The values with spin–orbit coupling rest on a further run, with no atom moved and the spins started along c. All the others leave it out.", "Few compounds of Pa have been made, so a missing competing phase is likelier than usual.", "A partly filled 5f shell has several states in r²SCAN, and a calculation can end in one that is up to 0.1 eV per atom above the lowest, with another gap and another ranking of the magnetic orders.", "The moments on protactinium are the spins alone, without the orbital moment, which opposes the spin and is usually as large or larger. The real moments on protactinium, and their order, may be quite different, or they may vanish.", "r²SCAN puts the filled 5f levels of protactinium too high and the empty ones too low, so the real gap may be much wider than r²SCAN's.", "With spin–orbit coupling a gap in r²SCAN is usually too narrow, so it needn't be nearer the real one than the gap without."], "caution": "Some of these results are doubtful; see the notes after them.", "structure": {"cell": {"a": 7.646, "c": 14.204}, "sites": [["Rb", "4a", 0, 0, 0.25], ["Li", "4b", 0, 0.5, 0.25], ["Pa", "8h", 0.1603, 0.6603, 0], ["S", "4c", 0, 0, 0], ["S", "16l", 0.145, 0.645, 0.3784]], "relaxed_in": "r²SCAN", "starting_structure": "a calculated one from the Alexandria database"}, "values": {"magnetic_order": "ferromagnetic", "kind_of_order_is_decided_in_this_method": false, "net_moment_μB_per_formula_unit": 2.0, "magnetisation_T": 0.11, "site_moments_μB": {"Pa": 0.81, "S1": -0.04}, "with_spin_orbit": {"sizes_of_spin_moments_μB": {"Pa": 0.73}, "net_spin_moment_μB_per_formula_unit": 1.86}, "without_it_on_the_same_k_points": {"sizes_of_spin_moments_μB": {"Pa": 0.81}, "net_spin_moment_μB_per_formula_unit": 2.0}}, "ground_state": {"method": "r²SCAN", "program": "dft", "energy_above_hull_meV_per_atom": 0}, "notes_on_the_results": {"notes": ["By their coarse meshes of k-points, the list's energies can be several meV off.", "The magnetic order is undecided, since the lowest states are too close to rank with confidence. One of them has opposed spins and no net moment, and the values are for another. The pairs that S bridges at over 140° are Pa–S–Pa at 5.74 Å (180°).", "This is the lowest state found from 11 collinear starts. The list's distances and energies, per Pa, are from rougher runs with fewer k-points, on the structure relaxed from parallel spins. With the full k-points, and relaxed only where that promised a gain, the best other state lies within 0.1 meV per Pa of it. The list leaves out further states, from +44 up."]}}